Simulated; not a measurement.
{"formula": "HfFeBC", "space_group": "P4/nmm", "property": "magnetic moments under pressure", "method": {"name": "r²SCAN, from cells of slightly less and more volume with the shape and atoms relaxed, at 0 K", "program": "dft", "known_error": "In our tests of r²SCAN on three strongly magnetic metals, the net moment's fall with pressure was within 12% of the measured one in two of them, but three times too small in YFe₂, and in 29 crystals whose d ln m/d ln V was 1 or more, another meta-GGA found no magnetic order in half, and typically differed by a factor of two in the rest."}, "notes": ["The values leave out spin–orbit coupling.", "The remaining notes are on the crystal's structure and ground state.", "r²SCAN puts the magnetic metals Cr, Fe and Co too low in energy beside many of their compounds, so one that has been made can seem unstable, most of all where that element is among its competing phases.", "r²SCAN can give a metal moments that are too large, or that the real one lacks, and can choose the wrong order."], "values": {"log_moment_slope_with_log_volume": 1.52, "hydrostatic_bulk_modulus_GPa": 228}, "structure": {"origin_choice": 2, "cell": {"a": 3.321, "c": 7.659}, "sites": [["Hf", "2c", 0.25, 0.25, 0.3444], ["Fe", "2a", 0.75, 0.25, 0], ["B", "2c", 0.25, 0.25, 0.8302], ["C", "2c", 0.25, 0.25, 0.6306]], "relaxed_in": "r²SCAN", "starting_structure": "a guess, made by putting other elements into a structure that a learned potential had relaxed, and scaling its cell"}, "ground_state": {"method": "r²SCAN", "program": "dft", "energy_above_hull_meV_per_atom": 129, "magnetic_order": "antiferromagnetic"}, "notes_on_the_results": {"notes": ["With 2% less and more volume (steps of 0.02 in ln V), and the shape and atoms relaxed, in the same magnetic order, the pressure changes by +4.81 and −4.32 GPa, which is a bulk modulus of 228 GPa. Each 1% of volume changes a by 0.34% and c by 0.32%.", "The integral of the spin density's size, which is 0.55 μB per atom, changes by −2.73% when squeezed and by +3.33% when stretched, so d ln m/d ln V is 1.52."]}, "run_times": {"this_property": ["r²SCAN relaxation in a fixed cell, 5 runs (16 atoms, 512 k-points, spin-polarised): from 32 s (4 steps) to 49 s (5 steps) on 16 vCPUs (Intel Xeon), summing to 3.2 min."]}}